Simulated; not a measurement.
{"formula": "CoGa2Se4", "space_group": "P-3m1", "property": "plasma frequency and Fermi velocity", "method": {"name": "r²SCAN+rVV10", "program": "The DFT code and BoltzTraP2 26.3.1", "known_error": "In our tests on 28 metals, its plasma frequencies missed the measured ones by 13% in the median and were mostly too high, most of all in the magnets Fe and FeSn, at 1.7 and 2.6 times the measured."}, "notes": ["BoltzTraP2 interpolated the bands from 423 irreducible k-points. The sums over the Fermi surface are at 300 K, without spin–orbit coupling. The plasma frequency is Drude's, unscreened. All electrons are taken to have one mean free path λ, which isn't calculated. Correlations that make electrons heavier are left out.", "These are the figures of the magnetic order that is given, and can change much with that order.", "The remaining notes are on the crystal's structure and ground state.", "Without a U, r²SCAN+rVV10 can turn an insulating sulfide or selenide with moments into a metal, as r²SCAN did GaV₄S₈ in our tests, though most such metals had no gap in HSE06 either.", "r²SCAN+rVV10 can give a metal moments that are too large, or that the real one lacks, and can choose the wrong order."], "caution": "The crystal's structure or ground state is in some doubt; see the notes after the results.", "values": {"plasma_frequency_eV": 1.48, "rms_fermi_velocity_1e5_m_per_s": 3.33, "resistivity_times_mean_free_path_1e-16_ohm_m2": 77.7, "lowest_plasma_frequency_eV": 0.45, "highest_plasma_frequency_eV": 1.78, "resistivity_times_mean_free_path_along_best_axis_1e-16_ohm_m2": 53.4, "resistivity_times_mean_free_path_along_worst_axis_1e-16_ohm_m2": 869, "spin_polarisation_of_current_percent": 100}, "structure": {"cell": {"a": 3.76, "c": 12.634}, "sites": [["Co", "1a", 0, 0, 0], ["Ga", "2d", "1/3", "2/3", 0.2801], ["Se", "2d", "1/3", "2/3", 0.0931], ["Se", "2d", "1/3", "2/3", 0.6299]], "relaxed_in": "r²SCAN+rVV10", "starting_structure": "a calculated one, made by putting other elements into a structure from the Materials Project or the Crystallography Open Database and relaxing it with the learned potential PET-OMat"}, "ground_state": {"method": "r²SCAN+rVV10", "program": "dft", "energy_above_hull_meV_per_atom": 31, "magnetic_order": "ferromagnetic", "kind_of_order_is_decided_in_this_method": false}, "notes_on_the_results": {"notes": ["The plasma frequency is 1.78 eV in the ab plane and 0.45 along c, with a root mean square of 1.48.", "The resistivity times λ is 53.4 × 10⁻¹⁶ Ω m² in the ab plane and 869 along c, with a harmonic mean of 77.7.", "The mean plasma frequency is 1.48 eV for the majority spin and 0.00 eV for the minority spin, which add in squares. In these sums the two spins have 0.17 and 0.00 states per eV and atom. With one relaxation time, the current's spin polarisation is 100%, in favour of the majority spin.", "The remaining notes are on the crystal's structure and ground state.", "The crystal lies 31 meV per atom above another structure of this formula, one built by analogy with a form of MnGa₂Se₄, in space group I-4.", "The magnetic order is undecided, since the lowest states are too close to rank with confidence.", "The Co ions lie on a symmetry axis and, by a rough count from the net moment, may have their d level partly filled, and no run started from a Jahn–Teller distortion that alternates from ion to ion. So r²SCAN+rVV10 could have missed a gap that needs such a distortion, or an order of the orbitals or charges."]}, "run_times": {"this_property": ["r²SCAN+rVV10 single point with band energies, 5 runs (7 atoms, 676 k-points, spin-polarised): from 12 s (bands at 69 k-points) to 20 s (bands at 320 k-points) on 16 vCPUs (AMD EPYC), summing to 80 s.", "BoltzTraP2, band interpolation and Boltzmann transport, 3 runs (7 atoms, 3 bands): from 5 s (69 irreducible k-points) to 5 s (423 irreducible k-points) on 4 vCPUs (AMD EPYC), summing to 15 s.", "Together these used 22 vCPU-minutes."]}}